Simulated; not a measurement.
{"formula": "RbPb2NpBr8", "space_group": "P2/m", "property": "electric field gradients and quadrupole couplings", "method": {"name": "r²SCAN+U (U = 1 eV on Np)", "program": "dft", "known_error": "In our tests on 74 crystals, none a known magnet or with a U, 83 quadrupole couplings lay typically 10% from the measured ones, but small ones can be far off, and in four salts with nearly degenerate d orbitals Fe's Mössbauer splittings were mostly 1.6 to 3 times too large."}, "notes": ["The gradients are for atoms at rest. Vzz is the tensor's principal value of largest size. A coupling is the size of eQVzz/h, for the isotope's tabulated quadrupole moment Q (Stone, IAEA, INDC(NDS)-0833, 2021). A site's number counts its element's sites in the structure's order.", "Spin–orbit coupling is left out, which can move the gradients at and beside Pb and Np. In our tests it moved some heavy elements' by next to nothing, and Bi's in Bi₂Se₃ by over half.", "We haven't compared a gradient at Pb with measurement, so the known error doesn't cover it.", "The gradients are those of the magnetic state, whose order, uneven filling of the orbitals or slight distortion can give a site a gradient or an asymmetry that the structure's symmetry forbids. Where it makes a site's atoms differ, the largest is given. An NQR line leaves out the hyperfine field of that order, which would split it.", "The remaining notes are on the crystal's structure and ground state.", "The ground state's moments on neptunium are the spins alone, without the orbital moments that spin–orbit coupling brings. The real moments on neptunium, and their order, may be quite different, or they may vanish.", "With spin–orbit coupling a gap in r²SCAN+U is usually too narrow, so it needn't be nearer the real one than the gap without.", "r²SCAN+U can choose the wrong magnetic order, or give one to a crystal that really has none."], "caution": "Some of these results are doubtful; see the notes after them.", "values": {"sites": {"Rb": {"Vzz_1e21_V_per_m2": 1.32, "asymmetry": 0.63, "isotope": "87Rb", "quadrupole_coupling_size_MHz": 4.26, "highest_NQR_line_MHz": 2.26}, "Pb": {"Vzz_1e21_V_per_m2": -8.31, "asymmetry": 0.77}, "Np": {"Vzz_1e21_V_per_m2": null}, "Br1": {"Vzz_1e21_V_per_m2": -14.6, "asymmetry": 0.99, "isotope": "79Br", "quadrupole_coupling_size_MHz": 109, "highest_NQR_line_MHz": 62.6}, "Br2": {"Vzz_1e21_V_per_m2": -14.6, "asymmetry": 0.52, "Vzz_axis": "at 81° to its shortest bond (to Np)", "isotope": "79Br", "quadrupole_coupling_size_MHz": 109, "highest_NQR_line_MHz": 57.1}, "Br3": {"Vzz_1e21_V_per_m2": 15.2, "asymmetry": 0.39, "Vzz_axis": "at 27° to its shortest bond (to Np)", "isotope": "79Br", "quadrupole_coupling_size_MHz": 114, "highest_NQR_line_MHz": 58.3}}}, "structure": {"cell": {"a": 6.989, "b": 9.327, "c": 7.187, "beta": 90.82}, "sites": [["Rb", "1a", 0, 0, 0], ["Pb", "2l", 0.5, 0.2472, 0.5], ["Np", "1b", 0, 0.5, 0], ["Br", "2m", 0.2646, 0, 0.6176], ["Br", "2n", 0.2421, 0.5, 0.6673], ["Br", "4o", 0.2543, 0.2818, 0.1502]], "relaxed_in": "r²SCAN+U (U = 1 eV on Np)", "starting_structure": "a calculated one from the Alexandria database"}, "ground_state": {"method": "r²SCAN+U", "program": "dft", "energy_above_hull_meV_per_atom": 52, "magnetic_order": "ferromagnetic", "kind_of_order_is_decided_in_this_method": false}, "notes_on_the_results": {"notes": ["In 10²¹ V/m², Vzz comes out as −12.6 (asymmetry 0.51) at Np. That isn't given as a value, since the f shell may be partly filled, and this calculation can't be relied on for which of its orbitals are filled.", "By Löwdin's projections, Br1's p orbital along the axis of Vzz holds 1.94 electrons, and the two across it 1.77 each on average; Br2's p orbital along the axis of Vzz holds 1.90 electrons, and the two across it 1.76 each on average; Br3's p orbital along the axis of Vzz holds 1.70 electrons, and the two across it 1.88 each on average. These counts move charge from anions to cations, so they compare only between sites with like neighbours, and to about 0.03 electron. In our tests an imbalance of under 0.2 electron followed the gradient poorly.", "Where the asymmetry is near 1, Vzz's sign and axis say little.", "The remaining notes are on the crystal's structure and ground state.", "The magnetic order is undecided, since the lowest states are too close to rank with confidence.", "The gap depends on the order: in r²SCAN+U and on the same k-points, another state, with opposed spins and no net moment, has a gap that is 0.06 eV wider.", "The electrons with a U may settle in several states, and this is the lowest that a search found in this cell."]}, "run_times": {"this_property": ["r²SCAN+U single point with electric field gradients (12 atoms, 96 k-points, spin-polarised): 48 s on 16 vCPUs (Intel Xeon).", "r²SCAN+U single point (12 atoms, 96 k-points, spin-polarised): 57 s on 16 vCPUs (Intel Xeon).", "Together these used 28 vCPU-minutes."]}}